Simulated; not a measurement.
{"formula": "NiSe2", "space_group": "Pa-3", "property": "sound speeds, the Debye temperature, and rough estimates of the thermal conductivity", "method": {"name": "Christoffel's equation for sound, starting from the crystal as relaxed in r²SCAN", "program": "VASP 6.6.1", "in_general": "The elastic constants, from strained cells in the ground state's own method, give the speeds and the Debye temperature. Cahill's model gives the conductivity of a glass, and Slack's formula a rough one for the crystal, with no scattering calculated and the anharmonicity guessed from Poisson's ratio. In our test on 51 measured crystals, with r²SCAN's elastic constants, Slack's was typically off by a factor of 2.6, either way. The ground state's own program gives the stresses. Our own scripts fit the elastic constants to them, and apply the published formulas."}, "structure": {"cell": {"a": 6.034}, "sites": [["Ni", "4a", 0, 0, 0], ["Se", "8c", 0.3861, 0.3861, 0.3861]], "relaxed_in": "r²SCAN", "starting_structure": "a measured one from the Crystallography Open Database"}, "values": {"longitudinal_sound_speed_of_a_polycrystal_in_km/s": null, "shear_sound_speed_of_a_polycrystal_in_km/s": null, "Debye_mean_of_the_sound_speeds_in_km/s": null, "highest_sound_speed_in_any_direction_in_km/s": null, "lowest_sound_speed_in_any_direction_in_km/s": null, "acoustic_impedance_of_a_polycrystal_in_MRayl": null, "Debye_temperature_from_the_elastic_constants_in_K": null, "least_lattice_thermal_conductivity_at_300_K_by_Cahill's_model_in_W/(m_K)": null, "lattice_thermal_conductivity_at_300_K_by_Slack's_formula_in_W/(m_K)": null}, "notes_on_the_results": {"notes": ["Sound, from the elastic constants by VASP's r²SCAN: not settled, since a strained cell's calculation failed."]}, "run_times": {"this_calculation": ["The learned potential PET-OMat, finite-difference Hessian to precondition DFT's relaxation, 6 runs (24 atoms): 10 to 11 s each on 4 vCPUs (AMD EPYC), summing to 61 s.", "VASP, r²SCAN relaxation in a fixed cell for the elastic constants, 5 runs (24 atoms, 500 k-points, spin-polarised, 5 steps): 4.1 to 8.0 h each on 32 vCPUs (AMD EPYC), summing to 30 h.", "VASP, r²SCAN relaxation in a fixed cell for the elastic constants, unfinished (24 atoms, 500 k-points, spin-polarised): 10 h on 32 vCPUs (AMD EPYC).", "Together these used 1280 vCPU-hours."]}}